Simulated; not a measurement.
{"material": "ZrO2 with Gd on 3.12% of the cation sites and F on 1.56% of the anion sites, stress-free", "series": ["Fluorite oxides with 1 Gd on cation sites and 1 F on anion sites, in a cell of 32 formula units, stress-free: the host changes", "ZrO2 with 1 X on cation sites and 1 F on anion sites, in a cell of 32 formula units, stress-free: the element X changes", "ZrO2 with n Gd on cation sites and n F on anion sites, in a cell of 32 formula units, stress-free: the number n changes"], "method": "Plane-wave PAW DFT in our DFT code, with static nuclei, in a neutral periodic cell of 32 formula units, Zr31GdO63F. Structures were searched with the learned potential PET-MAD, which also proposed the steps, and relaxed on r²SCAN+rVV10's forces at the k-point (¼, ¼, ¼). Values in r²SCAN, PBEsol and LDA are each relaxed again in that functional, on its own lattice, and HSE06's are single points on the r²SCAN+rVV10 structures. Energies, gaps and charges are taken on four k-points that include Γ, after a search for lower electronic states, which also tries spin in the main method, and in the others if the gap is narrow. A gap is between the last filled and the first empty level there, a defect's included. The smooth cutoff is centred at 570 eV, or 510 eV in HSE06. The cell's edges are free and its angles held, but for the monoclinic phase's own. The polar phase's long axis is a, its polar and spacer layers alternate along b, and its polar axis is c. Space groups are those of the pure oxides. Each phase was tested for a plateau by relaxing its atoms further, towards 0.001 eV/Å, and then its cell if they moved, and any fall of over 0.5 meV per formula unit was kept. The cations are in one fixed quasi-random arrangement. The 4f shell of Gd is held in the core. Coordinations are Hoppe's effective ones, with their weighted bond lengths. PET-MAD tried each compensating vacancy or guest anion on each site in turn, separately in each stress-free phase. The search for the tetragonal phase leans against forms in which Hf and Zr lose their eighth bond, and of two searches for a sevenfold phase, one that keeps it whole is preferred to one that half collapses. Two cells' levels are lined up by the mean electrostatic potential at their O atoms. There is no vibrational, surface or interface energy.", "known_errors": ["The checks against measurements give mean differences, for r²SCAN+rVV10 unless another method is named. Our marks were set beforehand. A value's is in brackets, and changes between compositions or stresses have to be within 50% of their size, with 80% going the right way.", "The polar phase's lattice constants, against measured ones of HfO2 with Ce, Y or Zr and of ZrO2: 0.6% off on 16 values (mark 1%). This met our marks.", "The HSE06 gap, against a film of Hf0.5Zr0.5O2: 6% too high on 1 value (mark 10%). This met our marks.", "The tetragonal phase's energy over the monoclinic's at 0 K, against the heats of that change in hot HfO2 and ZrO2: 28% too high on 2 values (mark 30%); the change is 98% off. This missed our marks.", "Whether the dopants with which one lab found a high remanent polarisation (Y, La, Sr, Ba, Nd, Sm and Er) favour polar over monoclinic HfO2, at 6.25%, more than those with a low one (Al, Ga, In, Mg, Co and Ni): 42 of 42 pairs go the right way. This met our marks. The order within either group wasn't tested.", "Which way HfO2's phases move with more Y, Sr, Ba, Mg or Ce, against experiment: 5 of 6 go the right way. This met our marks. The wrong one is Mg's.", "Other dopants weren't checked, nor the effects of vacancies or strain.", "VASP's r²SCAN+rVV10 differs by 6% on 23 energies (of 36 meV per formula unit on average).", "In undoped crystals, on 33 energies (of 47 meV per formula unit on average), the differences from the RPA are 6% for r²SCAN+rVV10, 33% for r²SCAN, 13% for PBEsol, 35% for LDA and 50% for HSE06.", "A doped cell's stress-free phases are searched twice, the second time harder. So a lower form may remain.", "Another quasi-random arrangement of the dopants changed 84 energies between phases by 24% on average, and 28 meV per formula unit at most."], "energy_over_the_polar_phase_meV_per_formula_unit": {"monoclinic (P2₁/c)": {"r²SCAN+rVV10": -29.7, "r²SCAN": -45.8, "PBEsol": -48.4, "LDA": -35.1, "HSE06": -57.8, "methods_agree_on_the_sign": "yes"}, "antipolar orthorhombic (Pbca)": {"r²SCAN+rVV10": -12.5, "r²SCAN": -8.6, "PBEsol": -9.9, "LDA": -11.9, "HSE06": -6.0, "methods_agree_on_the_sign": "yes"}, "tetragonal (P4₂/nmc)": {"r²SCAN+rVV10": 27.6, "r²SCAN": 31.2, "PBEsol": 26.8, "LDA": 10.8, "HSE06": 32.7, "methods_agree_on_the_sign": "yes"}}, "lowest_of_these": {"r²SCAN+rVV10": "monoclinic", "r²SCAN": "monoclinic", "PBEsol": "monoclinic", "LDA": "monoclinic", "HSE06": "monoclinic"}, "changes": {"from": "ZrO2, stress-free", "the monoclinic (P2₁/c) phase's energy over the polar phase's, in meV per formula unit": {"r²SCAN+rVV10": 4.5, "r²SCAN": 4.6, "PBEsol": 4.3, "LDA": 4.4, "HSE06": 4.9, "methods_agree_on_the_sign": "yes"}, "the antipolar orthorhombic (Pbca) phase's energy over the polar phase's, in meV per formula unit": {"r²SCAN+rVV10": 1.3, "r²SCAN": 1.4, "PBEsol": 1.3, "LDA": 1.3, "HSE06": 1.4, "methods_agree_on_the_sign": "too close to tell"}, "the tetragonal (P4₂/nmc) phase's energy over the polar phase's, in meV per formula unit": {"r²SCAN+rVV10": 0.8, "r²SCAN": 0.8, "PBEsol": 0.8, "LDA": 0.7, "HSE06": 1.0, "methods_agree_on_the_sign": "too close to tell"}, "the polar phase's gap, in eV": {"r²SCAN+rVV10": 0.01, "r²SCAN": 0.01, "PBEsol": 0.01, "LDA": 0.01, "HSE06": 0.01, "methods_agree_on_the_sign": "too close to tell"}, "the polar phase's last filled and first empty levels, in eV": {"HSE06": [-0.01, 0.0]}}, "phases": {"polar orthorhombic (Pca2₁)": {"search": "PET-MAD relaxed 91 starts, of which 91 kept this phase, and r²SCAN+rVV10 refined 7.", "r²SCAN+rVV10": {"a_b_c_A": [5.281, 5.073, 5.098], "volume_per_cation_site_A3": 34.15, "by_element": {"Gd": {"coordination": 6.9, "bond_A": 2.28, "bader_charge_e": 2.22}, "Zr": {"coordination": 6.7, "bond_A": 2.147, "bader_charge_e": 2.69}, "O": {"coordination": 3.4, "bond_A": 2.148, "bader_charge_e": -1.35}, "F": {"coordination": 3.0, "bond_A": 2.216, "bader_charge_e": -0.82}}, "mean_anion_shifts_from_fluorite_A": {"tetragonal_along_a": 0.358, "polar_along_c": 0.287, "antipolar_along_c": 0.281}, "rms_shift_from_the_pure_phase_A": 0.05}, "r²SCAN": {"a_b_c_A": [5.297, 5.084, 5.113]}, "PBEsol": {"a_b_c_A": [5.267, 5.062, 5.086]}, "LDA": {"a_b_c_A": [5.222, 5.028, 5.045]}, "gap_eV": {"r²SCAN+rVV10": 4.41, "r²SCAN": 4.41, "PBEsol": 3.88, "LDA": 3.91, "HSE06": 5.53}, "lowest_sites_found": [{"what": "F", "bonded_sites": ["Gd", "Zr", "Zr"], "nearest_dopant_A": 2.0}]}, "monoclinic (P2₁/c)": {"search": "PET-MAD relaxed 91 starts, of which 91 kept this phase, and r²SCAN+rVV10 refined 7.", "r²SCAN+rVV10": {"a_b_c_A": [5.302, 5.143, 5.24], "angles_deg": [90.0, 90.0, 99.1], "volume_per_cation_site_A3": 35.27, "by_element": {"Gd": {"coordination": 6.9, "bond_A": 2.273, "bader_charge_e": 2.21}, "Zr": {"coordination": 6.7, "bond_A": 2.143, "bader_charge_e": 2.68}, "O": {"coordination": 3.4, "bond_A": 2.146, "bader_charge_e": -1.34}, "F": {"coordination": 2.9, "bond_A": 2.206, "bader_charge_e": -0.81}}}, "r²SCAN": {"a_b_c_A": [5.343, 5.169, 5.233], "angles_deg": [90.0, 90.0, 99.3]}, "PBEsol": {"a_b_c_A": [5.308, 5.143, 5.218], "angles_deg": [90.0, 90.0, 99.5]}, "LDA": {"a_b_c_A": [5.252, 5.1, 5.189], "angles_deg": [90.0, 90.0, 99.4]}, "gap_eV": {"r²SCAN+rVV10": 4.18, "r²SCAN": 4.19, "PBEsol": 3.63, "LDA": 3.63, "HSE06": 5.26}, "last_filled_and_first_empty_levels'_shifts_from_the_polar_phase_eV": {"HSE06": [-0.01, -0.28]}, "lowest_sites_found": [{"what": "F", "bonded_sites": ["Gd", "Zr", "Zr"], "nearest_dopant_A": 2.0}]}, "antipolar orthorhombic (Pbca)": {"search": "PET-MAD relaxed 91 starts, of which 91 kept this phase, and r²SCAN+rVV10 refined 12.", "r²SCAN+rVV10": {"a_b_c_A": [5.27, 5.044, 5.099], "volume_per_cation_site_A3": 33.89, "by_element": {"Gd": {"coordination": 7.0, "bond_A": 2.281, "bader_charge_e": 2.22}, "Zr": {"coordination": 6.8, "bond_A": 2.15, "bader_charge_e": 2.69}, "O": {"coordination": 3.4, "bond_A": 2.15, "bader_charge_e": -1.35}, "F": {"coordination": 3.0, "bond_A": 2.226, "bader_charge_e": -0.82}}}, "r²SCAN": {"a_b_c_A": [5.279, 5.057, 5.113]}, "PBEsol": {"a_b_c_A": [5.257, 5.034, 5.087]}, "LDA": {"a_b_c_A": [5.219, 4.998, 5.045]}, "gap_eV": {"r²SCAN+rVV10": 4.34, "r²SCAN": 4.33, "PBEsol": 3.8, "LDA": 3.83, "HSE06": 5.46}, "last_filled_and_first_empty_levels'_shifts_from_the_polar_phase_eV": {"HSE06": [-0.12, -0.18]}, "lowest_sites_found": [{"what": "F", "bonded_sites": ["Gd", "Zr", "Zr"], "nearest_dopant_A": 2.0}]}, "tetragonal (P4₂/nmc)": {"search": "PET-MAD relaxed 91 starts, of which 91 kept this phase, and r²SCAN+rVV10 refined 7.", "r²SCAN+rVV10": {"a_b_c_A": [5.212, 5.095, 5.095], "volume_per_cation_site_A3": 33.82, "by_element": {"Gd": {"coordination": 7.6, "bond_A": 2.308, "bader_charge_e": 2.23}, "Zr": {"coordination": 6.6, "bond_A": 2.155, "bader_charge_e": 2.7}, "O": {"coordination": 3.3, "bond_A": 2.157, "bader_charge_e": -1.35}, "F": {"coordination": 3.4, "bond_A": 2.283, "bader_charge_e": -0.82}}, "rms_shift_from_the_pure_phase_A": 0.06, "share_of_Hf_and_Zr_with_eight_bonds_of_those_that_vacancies_allow": 1}, "r²SCAN": {"a_b_c_A": [5.239, 5.106, 5.106]}, "PBEsol": {"a_b_c_A": [5.19, 5.082, 5.082]}, "LDA": {"a_b_c_A": [5.121, 5.043, 5.043]}, "gap_eV": {"r²SCAN+rVV10": 4.57, "r²SCAN": 4.59, "PBEsol": 3.99, "LDA": 3.94, "HSE06": 5.68}, "last_filled_and_first_empty_levels'_shifts_from_the_polar_phase_eV": {"HSE06": [-0.16, -0.01]}, "lowest_sites_found": [{"what": "F", "bonded_sites": ["Gd", "Zr", "Zr", "Zr"], "nearest_dopant_A": 2.1}]}, "non-polar orthorhombic (Pbcn)": {"search": "PET-MAD relaxed 91 starts, of which 90 kept this phase, and r²SCAN+rVV10 refined 11.", "not_found": "In r²SCAN+rVV10 it relaxed to a structure nearer to the tetragonal phase. It ended 0.07 Å rms from the pure tetragonal phase, with 0 atoms over 0.7 Å from its sites, and 3% of the way to the polar phase. That end lies at +32.3 meV per formula unit from the polar phase."}}, "r²SCAN+rVV10_structure_of_the_polar_phase": {"cell_A": [[10.563, 0.0, 0.0], [0.0, 10.145, 0.0], [0.0, 0.0, 10.196]], "fractional_positions": {"Gd": "0.0150 0.0136 0.0044", "Zr": "0.0159 0.0085 0.5002; 0.9852 0.2444 0.2521; 0.9853 0.2415 0.7500; 0.0148 0.5091 0.0003; 0.0171 0.5072 0.4972; 0.9847 0.7418 0.2518; 0.9873 0.7337 0.7392; 0.2357 0.0094 0.2529; 0.2350 0.0085 0.7499; 0.2661 0.2415 0.9990; 0.2651 0.2414 0.5007; 0.2352 0.5100 0.2485; 0.2348 0.5070 0.7512; 0.2669 0.7424 0.9994; 0.2675 0.7425 0.5001; 0.5160 0.0085 0.0003; 0.5163 0.0093 0.4995; 0.4842 0.2425 0.2500; 0.4848 0.2401 0.7497; 0.5129 0.5066 0.0005; 0.5152 0.5083 0.5002; 0.4841 0.7430 0.2504; 0.4847 0.7417 0.7497; 0.7357 0.0111 0.2488; 0.7349 0.0088 0.7487; 0.7643 0.2434 0.0007; 0.7656 0.2413 0.5006; 0.7345 0.5085 0.2517; 0.7339 0.5069 0.7497; 0.7571 0.7354 0.0020; 0.7643 0.7422 0.5006", "O": "0.1384 0.1505 0.1315; 0.1159 0.1449 0.3777; 0.1337 0.1423 0.6246; 0.1245 0.1540 0.8711; 0.0657 0.4139 0.1822; 0.1839 0.4093 0.4292; 0.0668 0.4101 0.6793; 0.1851 0.4137 0.9337; 0.1342 0.6467 0.1244; 0.1170 0.6446 0.3754; 0.1346 0.6430 0.6238; 0.1125 0.6438 0.8733; 0.0714 0.9089 0.1975; 0.1870 0.9126 0.4379; 0.0648 0.9087 0.6843; 0.1897 0.9050 0.9248; 0.3854 0.1068 0.1255; 0.3669 0.1076 0.3765; 0.3849 0.1062 0.6253; 0.3681 0.1042 0.8757; 0.3187 0.3433 0.1798; 0.4334 0.3408 0.4310; 0.3159 0.3395 0.6814; 0.4335 0.3400 0.9289; 0.3851 0.6070 0.1260; 0.3661 0.6069 0.3754; 0.3844 0.6055 0.6257; 0.3649 0.6066 0.8753; 0.3192 0.8423 0.1795; 0.4343 0.8415 0.4292; 0.3185 0.8398 0.6799; 0.4389 0.8386 0.9311; 0.6327 0.1453 0.1253; 0.6164 0.1444 0.3752; 0.6343 0.1439 0.6251; 0.6147 0.1422 0.8754; 0.5668 0.4101 0.1800; 0.6834 0.4098 0.4306; 0.5660 0.4089 0.6801; 0.6826 0.4106 0.9302; 0.6332 0.6437 0.1269; 0.6152 0.6449 0.3768; 0.6347 0.6433 0.6268; 0.6134 0.6419 0.8768; 0.5702 0.9087 0.1793; 0.6847 0.9100 0.4295; 0.5677 0.9090 0.6788; 0.6903 0.9088 0.9299; 0.8771 0.1172 0.1332; 0.8666 0.1059 0.3782; 0.8846 0.1058 0.6257; 0.8606 0.1125 0.8720; 0.8178 0.3472 0.1793; 0.9328 0.3409 0.4305; 0.8166 0.3407 0.6796; 0.9343 0.3416 0.9305; 0.8830 0.6098 0.1233; 0.8655 0.6073 0.3745; 0.8842 0.6032 0.6220; 0.8636 0.6085 0.8733; 0.8228 0.8469 0.1709; 0.9339 0.8382 0.4341; 0.8180 0.8385 0.6829", "F": "0.9342 0.8277 0.9253"}}, "run_times": ["one phase's search with PET-MAD, and its r²SCAN+rVV10 relaxations in our DFT code, 10 runs (96 atoms): 407 to 1,843 s each on 8 vCPUs (AMD EPYC, Intel Xeon).", "tighter r²SCAN+rVV10 relaxations of the phases in our DFT code, 4 runs (96 atoms): 78 to 139 s each on 8 vCPUs (Intel Xeon).", "r²SCAN+rVV10 single points in our DFT code, with a search for lower electronic states and Bader charges (96 atoms): 1,893 s on 8 vCPUs (Intel Xeon).", "the phases, bands and saddle relaxed again in r²SCAN, in our DFT code, with steps from PET-MAD (96 atoms): 1,576 s on 8 vCPUs (Intel Xeon).", "tighter r²SCAN relaxations of the phases in our DFT code (96 atoms): 234 s on 8 vCPUs (AMD EPYC).", "r²SCAN single points in our DFT code, with a search for lower electronic states (96 atoms): 665 s on 8 vCPUs (AMD EPYC).", "the phases, bands and saddle relaxed again in PBEsol, in our DFT code, with steps from PET-MAD (96 atoms): 1,442 s on 8 vCPUs (Intel Xeon).", "tighter PBEsol relaxations of the phases in our DFT code (96 atoms): 288 s on 8 vCPUs (Intel Xeon).", "PBEsol single points in our DFT code, with a search for lower electronic states (96 atoms): 518 s on 8 vCPUs (AMD EPYC).", "the phases, bands and saddle relaxed again in LDA, in our DFT code, with steps from PET-MAD (96 atoms): 1,065 s on 8 vCPUs (Intel Xeon).", "tighter LDA relaxations of the phases in our DFT code (96 atoms): 234 s on 8 vCPUs (Intel Xeon).", "LDA single points in our DFT code, with a search for lower electronic states (96 atoms): 889 s on 8 vCPUs (Intel Xeon).", "HSE06 single points in our DFT code, with a search for lower electronic states (96 atoms): 3,971 s on 16 vCPUs (AMD EPYC)."]}